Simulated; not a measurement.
{"material": "amorphous Si₄₀Y₃₂B₂₈ oxide", "family": "silicate glasses and oxynitrides", "design": {"base": "B", "second": "Si", "second_percent": 40, "third": "Y", "third_percent": 32, "fourth": null, "fourth_percent": 0, "nitrogen": 0}, "nominal_atomic_percent": {"B": 10.37, "O": 62.96, "Si": 14.81, "Y": 11.85}, "method": "One cell of this glass, which learned potentials quenched from the melt and DFT then relaxed. One cell's values scatter about the glass's. Springs kept the hot anions from pairing. So fast a quench leaves more disorder than a real glass has, and the composition may really crystallise or unmix. VASP then calculated the cells in r²SCAN+rVV10 at one k-point, without spin. A cell counts as relaxed if no force is over 0.15 eV/Å. A learned potential proposes how the ions follow a strain or a field, and directions in which it slides are pinned. That can leave one cell's modulus a fifth too high. The moduli are Voigt's averages, an upper bound. Neighbours are counted within 1.32 times the cation's usual distance to its three nearest anions, and their means are over the cations. The mean bond length averages each kind of bond's median. The formation energy is from the elements' crystals and molecules, whose runs had their own cutoff and k-meshes, with no correction. The electrons' responses are plain r²SCAN's. The spectrum is of independent electrons on a finer mesh, with the empty bands raised by HSE06's shift. Tauc's line is fitted where α is 30,000 to 200,000 per cm, and no gap is given where it ends well below the cells' lowest transitions. The index is at 633 nm, from ε∞ in a finite field, with that spectrum's dispersion.", "check_against_measurements": {"summary": "Against measurements on dense films and bulk glasses of oxides and oxynitrides, this method's mean error, and its root-mean-square error in a change, were: density 1% low and 5% (45 cases); Young's modulus 18% low and 21% (29 cases); index 1% high and 3% (34 cases); dielectric constant κ 3% low and 37% (76 cases); Tauc gap 13% low and 23% (31 cases, and 1 with no value). Over amorphous materials of all sorts, they were 1% high and 2% for 50 bond lengths, and 1% high and 13% for 53 coordination numbers. No formation energy or thermal conductivity was compared.", "properties": {"density": {"bar": "met", "least_change_taken_as_resolved": "12%"}, "Young's modulus": {"bar": "missed, with an error in a change of 21% (23% among films), against a bar of 11% and 64% for predicting no change", "least_change_taken_as_resolved": "26%"}, "refractive index": {"bar": "missed, with an error in a change of 4.1% among films, against a bar of 3.5% and 19% for predicting no change", "least_change_taken_as_resolved": "7%"}, "dielectric constant κ": {"bar": "missed, with an error in a change of 37% (45% among films), against a bar of 15% and 90% for predicting no change", "least_change_taken_as_resolved": "57%"}, "Tauc gap": {"bar": "missed, with an error in a change of 23%, against a bar of 9% and 39% for predicting no change", "least_change_taken_as_resolved": "26%"}, "mean bond length": {"bar": "missed, with an error in a change of 2.7% among films, against a bar of 2% and 22% for predicting no change", "least_change_taken_as_resolved": "4%"}, "mean coordination number": {"bar": "missed, with an error in a change of 13% (15% among films), against a bar of 10% and 69% for predicting no change", "least_change_taken_as_resolved": "17%"}}}, "atoms_in_the_cell": {"B": 11, "O": 61, "Si": 14, "Y": 11}, "density_g_per_cm3": 3.21, "youngs_modulus_gpa": 73.517, "mean_coordination": 4.528, "mean_bond_length_angstrom": 1.883, "formation_energy_ev_per_atom": -3.124, "bulk_modulus_gpa": 55.374, "shear_modulus_gpa": 28.746, "failures": [], "structure_from_the_learned_potential": {"cubic_cell_side_angstrom": 10.892, "positions_angstrom": {"B": [[9.772, 8.69, 4.558], [8.612, 10.589, 8.014], [4.949, 3.922, 8.342], [9.799, 5.59, 5.861], [1.362, 8.55, 4.12], [4.433, 0.631, 6.159], [8.086, 6.894, 4.282], [3.481, 7.319, 6.614], [6.481, 0.977, 10.043], [7.542, 8.365, 8.198], [4.858, 8.083, 1.177]], "O": [[3.685, 0.642, 9.567], [7.653, 6.033, 3.233], [0.595, 0.415, 7.255], [1.652, 1.273, 3.721], [0.25, 8.689, 4.932], [1.309, 10.739, 10.468], [10.881, 5.533, 5.042], [1.544, 3.064, 5.579], [10.495, 4.647, 9.646], [10.284, 1.671, 5.282], [4.64, 1.564, 5.167], [6.465, 7.713, 7.799], [6.073, 3.794, 5.334], [5.017, 5.703, 3.048], [3.189, 0.341, 6.587], [6.099, 7.588, 1.618], [0.039, 0.999, 1.776], [9.536, 5.819, 1.128], [2.102, 7.161, 6.651], [8.313, 8.052, 9.273], [2.28, 5.522, 3.373], [9.278, 10.509, 9.164], [6.609, 4.984, 1.058], [9.053, 9.704, 4.96], [4.172, 6.178, 6.233], [7.038, 7.676, 4.856], [0.904, 4.793, 0.976], [4.424, 4.235, 9.58], [5.528, 0.112, 6.816], [2.515, 9.005, 4.522], [4.896, 8.881, 0.094], [10.496, 2.744, 7.731], [8.902, 9.355, 0.603], [8.726, 0.87, 7.267], [1.882, 8.203, 0.332], [3.777, 7.937, 2.016], [9.915, 5.241, 7.196], [6.529, 10.565, 9.612], [2.415, 9.094, 8.79], [2.599, 1.507, 1.135], [1.835, 2.416, 9.758], [5.986, 2.381, 3.027], [6.503, 2.094, 9.272], [8.53, 1.733, 2.619], [2.148, 10.143, 2.117], [8.542, 5.972, 5.481], [6.161, 4.4, 7.918], [3.803, 3.633, 3.888], [1.174, 7.94, 2.848], [6.771, 10.639, 3.046], [9.338, 7.582, 3.846], [10.84, 8.57, 9.664], [9.702, 3.161, 0.779], [7.9, 9.548, 7.454], [3.682, 4.304, 1.257], [6.402, 1.156, 0.527], [4.301, 3.004, 7.528], [4.03, 8.534, 6.857], [1.565, 4.466, 7.96], [7.327, 1.268, 5.015], [10.759, 3.154, 3.249]], "Si": [[10.272, 4.648, 0.37], [1.4, 9.179, 10.005], [2.313, 8.582, 1.83], [1.601, 0.754, 2.187], [6.402, 6.041, 2.229], [7.194, 1.281, 3.413], [2.42, 1.054, 10.447], [0.649, 2.324, 4.473], [10.253, 1.364, 6.875], [9.348, 9.087, 10.006], [10.836, 4.295, 8.108], [3.641, 4.86, 2.783], [5.161, 2.9, 4.364], [9.942, 2.253, 2.085]], "Y": [[4.642, 9.653, 8.73], [6.969, 9.816, 5.249], [2.349, 4.456, 10.301], [6.87, 9.863, 0.943], [1.848, 9.429, 6.605], [0.021, 5.938, 2.83], [5.647, 3.297, 0.373], [6.545, 2.261, 6.97], [2.27, 2.113, 7.573], [6.345, 5.971, 6.333], [2.207, 5.194, 5.64]]}}, "structure_relaxed_by_dft": {"cubic_cell_side_angstrom": 10.845, "positions_angstrom": {"B": [[9.7, 8.733, 4.554], [8.558, 10.491, 8.004], [4.918, 3.886, 8.314], [9.746, 5.573, 5.832], [1.341, 8.591, 4.113], [4.403, 0.654, 6.152], [8.052, 6.881, 4.272], [3.491, 7.319, 6.521], [6.501, 0.959, 10.004], [7.502, 8.274, 8.178], [4.861, 8.06, 1.19]], "O": [[3.734, 0.618, 9.553], [7.667, 6.005, 3.211], [0.571, 0.383, 7.221], [1.601, 1.277, 3.703], [0.228, 8.778, 4.92], [1.341, 10.654, 10.398], [10.831, 5.548, 5.017], [1.488, 3.074, 5.548], [10.432, 4.625, 9.603], [10.191, 1.661, 5.274], [4.591, 1.545, 5.119], [6.394, 7.643, 7.813], [6.056, 3.779, 5.306], [5.022, 5.695, 3.048], [3.162, 0.361, 6.588], [6.109, 7.542, 1.593], [0.05, 1.038, 1.698], [9.484, 5.884, 1.076], [2.104, 7.172, 6.56], [8.31, 7.942, 9.222], [2.268, 5.558, 3.345], [9.279, 10.378, 9.12], [6.599, 4.924, 1.055], [8.944, 9.727, 4.943], [4.155, 6.148, 6.17], [6.978, 7.645, 4.825], [0.854, 4.742, 0.999], [4.384, 4.176, 9.553], [5.506, 0.147, 6.814], [2.507, 9.033, 4.496], [4.889, 8.856, 0.104], [10.455, 2.702, 7.725], [8.934, 9.224, 0.618], [8.655, 0.845, 7.281], [1.906, 8.137, 0.362], [3.797, 7.928, 2.056], [9.829, 5.17, 7.152], [6.576, 10.498, 9.569], [2.479, 8.983, 8.754], [2.62, 1.519, 1.12], [1.831, 2.379, 9.699], [5.937, 2.372, 2.993], [6.478, 2.077, 9.23], [8.487, 1.664, 2.592], [2.158, 10.126, 2.091], [8.492, 5.976, 5.464], [6.136, 4.375, 7.899], [3.77, 3.655, 3.902], [1.147, 7.954, 2.854], [6.698, 10.567, 3.034], [9.299, 7.6, 3.854], [0.009, 8.451, 9.588], [9.564, 3.189, 0.778], [7.844, 9.458, 7.426], [3.663, 4.307, 1.267], [6.432, 1.132, 0.539], [4.277, 2.98, 7.474], [4.06, 8.529, 6.751], [1.549, 4.456, 7.918], [7.266, 1.27, 4.988], [10.653, 3.152, 3.236]], "Si": [[10.179, 4.656, 0.366], [1.448, 9.086, 9.961], [2.325, 8.559, 1.857], [1.598, 0.778, 2.162], [6.409, 6.001, 2.211], [7.139, 1.258, 3.385], [2.442, 1.029, 10.392], [0.59, 2.322, 4.451], [10.179, 1.331, 6.863], [9.363, 8.955, 9.966], [10.777, 4.264, 8.076], [3.63, 4.875, 2.784], [5.127, 2.888, 4.346], [9.87, 2.254, 2.051]], "Y": [[4.681, 9.586, 8.685], [6.848, 9.764, 5.24], [2.319, 4.43, 10.291], [6.906, 9.791, 0.946], [1.847, 9.416, 6.594], [10.822, 5.985, 2.802], [5.608, 3.241, 0.399], [6.567, 2.26, 6.955], [2.233, 2.132, 7.522], [6.305, 5.921, 6.303], [2.192, 5.181, 5.592]]}}, "run_times": ["melt and quench on the learned potential PET-MAD-S 1.6 (with VASP's single points, to correct its pressure), 6 runs (97 to 100 atoms): 5,455 to 7,340 s each on 4 vCPUs (AMD EPYC, Intel Xeon).", "r²SCAN+rVV10 relaxation in VASP, 6 runs (97 to 100 atoms): 417 to 5,673 s each on 16 vCPUs (AMD EPYC).", "r²SCAN response to a field in VASP, 4 runs (97 to 100 atoms): 742 to 2,798 s each on 16 vCPUs (AMD EPYC, Intel Xeon).", "r²SCAN+rVV10 force constants in VASP, 4 runs (97 to 100 atoms): 457 to 810 s each on 16 vCPUs (AMD EPYC).", "r²SCAN+rVV10 elastic constants in VASP, 6 runs (97 to 100 atoms): 502 to 1,386 s each on 16 vCPUs (AMD EPYC, Intel Xeon).", "HSE06 levels in VASP, 4 runs (97 to 100 atoms): 141 to 290 s each on 16 vCPUs (AMD EPYC, Intel Xeon).", "r²SCAN optical spectrum in VASP, 4 runs (97 to 100 atoms): 523 to 843 s each on 16 vCPUs (AMD EPYC, Intel Xeon).", "r²SCAN response to a field in VASP (again, by damped steps, as the Born charges had missed their sum rule) (100 atoms): 2,861 s on 16 vCPUs (AMD EPYC)."]}